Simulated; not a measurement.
{"formula": "ScCuSi2", "space_group": "Cmcm", "property": "orbital make-up of the electronic states", "method": {"name": "r²SCAN, with Löwdin's projections of the states", "program": "our DFT code", "known_error": "In our tests on 61 crystals, our DFT code and VASP agreed within 0.05 eV on a centre and 1 point on a share nine times in ten, but another choice of orbitals often changes a share by 10 to 60% of itself, and typically moves a centre by 0.1 eV, or by 0.3 for an early metal's d and 0.7 for a metal's p."}, "notes": ["Our DFT code projects the states on free atoms' orbitals, made orthogonal by Löwdin's method, and our own script averages over energy, so counts and shares are approximate.", "A shell's centre is the mean energy of the middle 80% of its filled states, over all its element's atoms, and its marks are the means around their 10% and 90% points. Its count includes its share of the bonds, so a formally empty shell has one too.", "Energies are from the Fermi level, and states are counted down to −12 eV, or −17 for Sc 3d and Si 3p. A shell may have gaps between its marks, so its centre is a mean and needn't be a level. Weight in a distant band can pull a mark far out, and the centre too.", "Densities of states are of both spins, and are converged to about 5%, except beside narrow peaks and in dips. Those at the Fermi level are averaged over about 0.1 eV, so beside a steep edge they take in its tail.", "The rest of the states lies in shells that aren't named, such as most elements' outer s, or in no orbital, as between the atoms. Most metals' empty p shells aren't projected on, so their neighbours' counts and shares take in part of that weight.", "The d shell of Sc is wide enough to take in part of the neighbours' states, so its weight in the filled states and at the Fermi level can be too high."], "values": {"filled_shells": {"Sc 3d": {"electrons_per_atom": 2.0, "centre_eV": -2.54, "lower_mark_eV": -7.1, "upper_mark_eV": -0.5}, "Cu 3d": {"electrons_per_atom": 9.7, "centre_eV": -4.89, "lower_mark_eV": -6.0, "upper_mark_eV": -3.5}, "Si 3p": {"electrons_per_atom": 3.1, "centre_eV": -4.56, "lower_mark_eV": -8.9, "upper_mark_eV": -1.6}}, "states_at_the_fermi_level_per_eV_per_atom": 0.18, "mean_states_per_eV_per_atom_in_ranges_from_the_fermi_level": {"−1.5 to 0 eV": 0.27, "−0.3 to 0 eV": 0.22, "0 to 0.3 eV": 0.21, "0 to 1.5 eV": 0.53}, "shares_at_the_fermi_level_percent": {"Sc 3d": 46, "Si 3p": 25, "Cu 3d": 5, "the rest": 25}, "states_at_the_fermi_level_per_eV_per_atom_of_its_element": {"Sc 3d": 0.34, "Cu 3d": 0.036, "Si 3p": 0.091}}, "structure": {"cell": {"a": 3.739, "b": 16.898, "c": 3.885}, "sites": [["Sc", "4c", 0, 0.0959, 0.25], ["Cu", "4c", 0, 0.3315, 0.25], ["Si", "4c", 0, 0.4635, 0.25], ["Si", "4c", 0, 0.7478, 0.25]], "relaxed_in": "r²SCAN", "starting_structure": "a calculated one from the Open Quantum Materials Database"}, "ground_state": {"method": "r²SCAN", "program": "our DFT code", "energy_above_hull_meV_per_atom": 88, "magnetic_order": "none"}, "notes_on_the_results": {"notes": ["Within 1.5 eV of the Fermi level the density of states, per eV and atom and averaged over about 0.1 eV, is highest (0.85) at the upper end of that range. Within 1.5 eV of the Fermi level it is lowest (0.16) at +0.05 eV."]}, "run_times": {"this_property": ["Our DFT code, r²SCAN single point with density of states (8 atoms, 900 k-points, 5,508-point k-mesh for the density of states): 44 s on 16 vCPUs (Intel Xeon)."]}}